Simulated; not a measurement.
{"formula": "C4H5N3I2", "space_group": "P-1", "property": "refractive index and optical absorption", "method": {"name": "r²SCAN+rVV10 by independent particles, moved to HSE06's gap, without excitons, local fields, phonons or spin–orbit coupling", "program": "dft", "known_error": "In our tests on three crystals of molecules or rare-gas atoms the refractive index was 6 to 9% too high, partly because their relaxed cells are denser than the measured ones."}, "notes": ["Local fields, which are strong in a molecule or a molecular ion, would lower the index most along its bonds, and can halve the birefringence. If p, d or f levels of I form a band edge, spin–orbit coupling mixes them, which can brighten a weak or forbidden transition, though not one that parity forbids, and can shrink the spread between polarisations.", "The onsets rest on HSE06's gap, which is too narrow in such crystals, and leave out excitons, which lower a real edge and so take back much of that error, or reverse it. In our two tests, that gap lay 0.3 and 0.4 eV above the measured edge of absorption.", "Coordinates of k are in the reciprocal axes of the conventional cell.", "The remaining notes are on the crystal's structure and ground state.", "In a crystal of molecules, the gap in r²SCAN+rVV10 was typically 35 to 45% narrower than by G₀W₀ in our tests."], "caution": "Some of these results are doubtful; see the notes after them.", "structure": {"cell": {"a": 7.202, "b": 7.403, "c": 7.956, "alpha": 82.43, "beta": 81.03, "gamma": 67.89}, "sites": [["C", "2i", 0.0866, 0.064, 0.2745], ["C", "2i", 0.1092, 0.8005, 0.7209], ["C", "2i", 0.2432, 0.4337, 0.7048], ["C", "2i", 0.2707, 0.3434, 0.886], ["H", "2i", 0.131, 0.3284, 0.9495], ["H", "2i", 0.194, 0.3498, 0.6306], ["H", "2i", 0.3138, 0.4331, 0.9595], ["H", "2i", 0.3816, 0.4475, 0.6372], ["H", "2i", 0.389, 0.1986, 0.8853], ["N", "2i", 0.0886, 0.6295, 0.7055], ["N", "2i", 0.105, 0.3442, 0.2992], ["N", "2i", 0.212, 0.1572, 0.2874], ["I", "2i", 0.1731, 0.7672, 0.2573], ["I", "2i", 0.3818, 0.8341, 0.7184]], "relaxed_in": "r²SCAN+rVV10", "starting_structure": "a measured one from the Crystallography Open Database"}, "values": {"refractive_index_at_long_wavelengths": 1.84, "electronic_permittivity": 3.4, "refractive_index_at_589_nm": 1.88, "refractive_index_at_589_nm_by_polarisation": {"nearly perpendicular to the ab plane": 1.66, "at 53° from b": 1.95, "at 31° from a": 2.02}, "birefringence_at_long_wavelengths": 0.327, "birefringence_at_589_nm": 0.36, "abbe_number": 29, "onset_of_direct_absorption_at_1_per_μm_eV": 4.78, "onset_above_band_gap_eV": 0.2, "onset_of_direct_absorption_at_10_per_μm_eV": 4.96, "direct_absorption_at_589_nm_per_μm": 0, "efficiency_of_an_ideal_solar_cell_0.5_μm_thick_by_direct_absorption_percent": 0.0}, "ground_state": {"method": "r²SCAN+rVV10", "program": "dft", "energy_above_hull_meV_per_atom": 389, "magnetic_order": "none"}, "notes_on_the_results": {"notes": ["Every transition is moved up by 0.82 eV, which makes the least direct gap 4.61 eV, as in HSE06. The band gap in HSE06 is 4.58 eV, and without phonons nothing is absorbed between the two.", "The transition across r²SCAN+rVV10's least direct gap, at the zone-boundary point k = (0.5, 0.5, 0.5), is weak: its Kane energy 2|p|²/m is 0.03 eV, as a mean over polarisations. That is summed over the 2 transitions within about 0.03 eV of the lowest. The first transition at that point whose mean Kane energy is 1 eV or more lies 1.20 eV higher.", "Some polarisation reaches 1 per μm at 4.70 eV, and at 4.98 eV all of them do, a spread of 0.28 eV. The first polarisation lies at 25° from c and the last at 56° from b, 66° apart.", "Up to 12 eV, the mean ε₂, smoothed by 0.1 eV, has peaks of 1.9 at 5.2 eV, 3.2 at 6.5 eV, 4.3 at 7.1 eV and 4.9 at 10.3 eV.", "Spin–orbit coupling, which is left out, narrows the least direct gap by 0.06 eV, and may move the onsets by as much."]}, "run_times": {"this_property": ["HSE06 single point with band energies (28 atoms, 18 k-points, bands at 8 k-points): 30 s on 16 vCPUs (Intel Xeon).", "r²SCAN+rVV10 single point with independent-particle optics (28 atoms, 48 k-points, 154 bands, k·p interpolation between the k-points): 20 s on 16 vCPUs (AMD EPYC).", "r²SCAN+rVV10 single point with independent-particle optics (28 atoms, 48 k-points, 1 k-point for the optics, 48 empty bands): 36 s on 16 vCPUs (Intel Xeon).", "Together these used 23 vCPU-minutes."]}}